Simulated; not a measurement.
{"formula": "CoIr5", "space_group": "P-62m", "property": "plasma frequency and Fermi velocity", "method": {"name": "r²SCAN", "program": "The DFT code and BoltzTraP2 26.3.1", "known_error": "In our tests on 28 metals, its plasma frequencies missed the measured ones by 13% in the median and were mostly too high, most of all in the magnets Fe and FeSn, at 1.7 and 2.6 times the measured."}, "notes": ["BoltzTraP2 interpolated the bands from 1408 irreducible k-points. The sums over the Fermi surface are at 300 K, without spin–orbit coupling, averaged over magnetic domains. The plasma frequency is Drude's, unscreened. All electrons are taken to have one mean free path λ, which isn't calculated. Correlations that make electrons heavier are left out.", "These are the figures of the magnetic order that is given, and can change much with that order.", "The remaining notes are on the crystal's structure and ground state.", "r²SCAN puts the magnetic metals Cr, Fe and Co too low in energy beside many of their compounds, so one that has been made can seem unstable, most of all where that element is among its competing phases.", "A non-collinear magnetic order, of which none was calculated, may be lower.", "r²SCAN can give a metal moments that are too large, or that the real one lacks, and can choose the wrong order."], "caution": "The crystal's structure or ground state is in some doubt; see the notes after the results.", "values": {"plasma_frequency_eV": 3.76, "rms_fermi_velocity_1e5_m_per_s": 3.02, "resistivity_times_mean_free_path_1e-16_ohm_m2": 11.3, "lowest_plasma_frequency_eV": 3.41, "highest_plasma_frequency_eV": 3.93, "resistivity_times_mean_free_path_along_best_axis_1e-16_ohm_m2": 10.5, "resistivity_times_mean_free_path_along_worst_axis_1e-16_ohm_m2": 13.5}, "structure": {"cell": {"a": 4.688, "c": 4.347}, "sites": [["Co", "1a", 0, 0, 0], ["Ir", "2c", "1/3", "2/3", 0], ["Ir", "3g", 0.329, 0, 0.5]], "relaxed_in": "r²SCAN", "starting_structure": "a calculated one from the Alexandria database"}, "ground_state": {"method": "r²SCAN", "program": "dft", "energy_above_hull_meV_per_atom": 66, "magnetic_order": "antiferromagnetic"}, "notes_on_the_results": {"notes": ["The plasma frequency is 3.93 eV in the ab plane and 3.41 along c, with a root mean square of 3.76. On their own k-mesh, these sums have 0.82 states per eV and atom at the Fermi level.", "The resistivity times λ is 10.5 × 10⁻¹⁶ Ω m² in the ab plane and 13.5 along c, with a harmonic mean of 11.3.", "The remaining notes are on the crystal's structure and ground state.", "Another structure of this formula, one from Alexandria in space group Cmmm, lies 51 meV per atom below the crystal."]}, "run_times": {"this_property": ["r²SCAN single point with band energies, 10 runs (12 atoms, 540 k-points, spin-polarised): from 41 s (bands at 89 k-points) to 1.7 min (bands at 470 k-points) on 16 vCPUs (AMD EPYC), summing to 12 min.", "BoltzTraP2, band interpolation and Boltzmann transport, 4 runs (12 atoms, 24 bands): from 6 s (89 irreducible k-points) to 16 s (1,408 irreducible k-points) on 4 vCPUs (Intel Xeon), summing to 37 s.", "Together these used 3.4 vCPU-hours."]}}